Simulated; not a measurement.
{"formula": "Rb2C6O4Br2·2H2O", "space_group": "P2_1/c", "property": "dielectric response", "method": {"name": "r²SCAN perturbation theory for the field, and r²SCAN+rVV10 finite displacements for the vibrations, at 0 K", "program": "dft"}, "notes": ["Harmonic stretches of bonds to H lie several per cent above the real ones.", "Any group that turns in the real crystal, and would add to the static permittivity, is held here in one orientation.", "The indices and the reflectance, at normal incidence, hold well below the gap and above the vibrations, and the polarisability is by Clausius and Mossotti's relation. A single permittivity is a mean over directions, and the single index and the reflectance follow from the mean electronic permittivity. The principal indices are listed lowest first, and the birefringence is their spread.", "Tensors have x along a and y in the plane of a and b, and a Born tensor is that of the atom at its site's listed position, with a row for each direction of the field. An element's sites are numbered in the structure's order.", "The listed frequencies are harmonic, at Γ and transverse, with each degenerate set given once. Stability away from Γ wasn't calculated.", "The remaining notes are on the crystal's structure and ground state.", "The gap in r²SCAN+rVV10 is typically 20 to 30% too narrow, by our tests."], "caution": "The crystal's structure or ground state is in some doubt; see the notes after the results.", "structure": {"cell": {"a": 3.899, "b": 9.417, "c": 15.184, "beta": 100.51}, "sites": [["Rb", "4e", 0.1274, 0.1624, 0.2989], ["H", "4e", 0.4936, 0.0715, 0.7547], ["H", "4e", 0.4042, 0.1436, 0.6615], ["C", "4e", 0.3748, 0.643, 0.4956], ["C", "4e", 0.3737, 0.5667, 0.5744], ["C", "4e", 0.4899, 0.5877, 0.4202], ["O", "4e", 0.2721, 0.6147, 0.6423], ["O", "4e", 0.344, 0.0629, 0.6954], ["O", "4e", 0.4904, 0.6524, 0.3487], ["Br", "4e", 0.2231, 0.6649, 0.9915]], "relaxed_in": "r²SCAN+rVV10", "starting_structure": "a measured one from the Crystallography Open Database"}, "values": {"static_permittivity": 5.42, "electronic_permittivity": 3.04, "ionic_permittivity": 2.39, "refractive_index": 1.74, "principal_refractive_indices": [1.598, 1.793, 1.829], "birefringence": 0.23, "reflectance_below_the_gap": 0.073, "electronic_polarisability_Å3_per_formula_unit": 26.5, "static_permittivity_tensor": [[4.25, 0, -0.52], [0, 5.45, 0], [-0.52, 0, 6.56]], "electronic_permittivity_tensor": [[2.72, 0, -0.32], [0, 3.21, 0], [-0.32, 0, 3.18]], "born_charges_e": [{"site": "Rb", "mean": 1.37, "tensor": [[1.27, -0.13, -0.16], [0, 1.28, 0.22], [-0.07, 0.3, 1.56]]}, {"site": "H1", "mean": 0.7, "tensor": [[0.32, -0.03, 0.01], [-0.07, 0.3, -0.08], [0.33, 0.04, 1.5]]}, {"site": "H2", "mean": 0.56, "tensor": [[0.42, 0.15, -0.07], [0.06, 0.71, -0.22], [-0.12, -0.46, 0.57]]}, {"site": "C1", "mean": -0.4, "tensor": [[-0.56, -0.4, 0.54], [-0.44, 0.88, -0.04], [0.59, 0.07, -1.53]]}, {"site": "C2", "mean": 1.02, "tensor": [[0.7, -0.13, -0.61], [0.13, 0.26, -0.15], [-1.04, 0.55, 2.1]]}, {"site": "C3", "mean": 1.15, "tensor": [[0.74, 0.21, -0.91], [-0.07, 0.44, -0.01], [-0.57, -0.76, 2.27]]}, {"site": "O1", "mean": -1.45, "tensor": [[-1.02, 0.33, 0.49], [0.12, -0.88, -0.23], [0.63, -0.73, -2.44]]}, {"site": "O2", "mean": -1.22, "tensor": [[-0.88, 0.02, 0.11], [0.07, -1.11, 0.19], [-0.1, 0.26, -1.66]]}, {"site": "O3", "mean": -1.39, "tensor": [[-0.82, -0.34, 0.61], [-0.07, -1.09, 0.38], [0.35, 0.99, -2.27]]}, {"site": "Br", "mean": -0.34, "tensor": [[-0.16, -0.27, -0.01], [-0.26, -0.79, 0], [0, 0, -0.09]]}], "infrared_active_frequencies_cm-1": [37, 42, 57, 64, 68, 73, 82, 84, 91, 93, 95, 125, 130, 134, 139, 155, 160, 189, 190, 216, 218, 256, 258, 308, 313, 406, 411, 527, 539, 545, 553, 564, 566, 601, 601, 788, 788, 795, 798, 835, 843, 967, 967, 1271, 1273, 1368, 1370, 1548, 1611, 1629, 1636, 1656, 1671, 3375, 3378, 3633, 3634], "permittivity_that_each_adds": [0.06, 0.04, 0.0, 0.16, 0.17, 0.17, 0.4, 0.07, 0.1, 0.02, 0.21, 0.09, 0.05, 0.12, 0.08, 0.05, 0.0, 0.01, 0.03, 0.0, 0.05, 0.02, 0.06, 0.01, 0.0, 0.0, 0.02, 0.03, 0.01, 0.01, 0.03, 0.0, 0.01, 0.03, 0.03, 0.0, 0.0, 0.03, 0.0, 0.0, 0.03, 0.0, 0.0, 0.0, 0.0, 0.0, 0.0, 0.11, 0.0, 0.0, 0.0, 0.0, 0.0, 0.02, 0.0, 0.01, 0.0], "other_optical_frequencies_cm-1": [33, 36, 42, 45, 57, 63, 66, 77, 79, 83, 92, 111, 130, 138, 142, 154, 190, 193, 199, 200, 209, 210, 255, 256, 263, 270, 390, 400, 405, 414, 524, 533, 546, 552, 566, 570, 604, 605, 785, 786, 794, 794, 811, 812, 832, 843, 1293, 1296, 1384, 1385, 1554, 1565, 1627, 1632, 1652, 1671, 3377, 3406, 3632, 3644], "highest_polar_longitudinal_frequency_cm-1": 3645}, "ground_state": {"method": "r²SCAN+rVV10", "program": "dft", "energy_above_hull_meV_per_atom": 250, "magnetic_order": "none"}, "notes_on_the_results": {"notes": ["Of the 2.39 that the ions add to the mean permittivity, 0.40 comes from the vibration at 82 cm⁻¹ (kinetic energy 71% Rb and 15% Br) and 0.21 from that at 95 cm⁻¹ (35% O, 32% Rb and 23% C). The lowest vibration that adds 0.1 or more is at 64 cm⁻¹ (50% Br and 41% Rb), and adds 0.16. The polar vibrations' mean frequency, weighted by what each adds and taken over inverse squares, is 94 cm⁻¹. That leaves out those under 42 cm⁻¹, which together add only 0.06.", "The lowest optical vibration's kinetic energy is 53% Rb, 29% Br and 14% O, and the highest one's 94% H.", "The structure's symmetry forbids piezoelectricity.", "The remaining notes are on the crystal's structure and ground state.", "Its volume ends 5% smaller than in the measured structure from which it began."], "on_the_method": {"known_error": "In our tests against measurements, in r²SCAN, electronic permittivities of main-group and closed-shell compounds were typically 4% too high (65 crystals), and static ones under 20 were 4% off (85, mostly measured at room temperature), but no tested crystal was molecular or hydrogen-bonded."}}, "run_times": {"this_property": ["r²SCAN+rVV10 finite-difference Γ-point phonons with their ground state (40 atoms, 36 k-points): 11 min on 16 vCPUs (Intel Xeon).", "r²SCAN DFPT permittivity and Born charges with their ground state (40 atoms, 36 k-points, further k-points of its own for the field's response): 52 s on 16 vCPUs (Intel Xeon).", "Together these used 3.1 vCPU-hours."]}}